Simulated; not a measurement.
{"formula": "Mg2Rh3Sn2", "space_group": "R3m", "property": "Bader charges", "method": {"name": "r²SCAN, with Bader's analysis of the density", "program": "our DFT code", "known_error": "In our tests on over 100 crystals, our DFT code's and VASP's mean charges of an element differed by 0.01 e in the median, and by about 0.3 e at most, in perchlorates, where our DFT code's match a calculation with all the electrons."}, "notes": ["Sites are numbered by element in the order of the structure's list, and are given only where an element's atoms differ by 0.05 e or more.", "A Bader charge is not an oxidation state: in a salt it's usually smaller, and in an alloy it also counts how the atoms share the space.", "Our own script averages the atoms' charges, and gives any maximum of the density on a bond between two like atoms of a non-metal or metalloid to those atoms.", "Electrons between the atoms, as in an electride, count as an atom's unless the density has a maximum there.", "The values leave out spin–orbit coupling."], "structure": {"cell": {"a": 4.432, "c": 21.458}, "sites": [["Mg", "3a", 0, 0, 0], ["Mg", "3a", 0, 0, 0.489], ["Rh", "3a", 0, 0, 0.1243], ["Rh", "3a", 0, 0, 0.616], ["Rh", "3a", 0, 0, 0.8713], ["Sn", "3a", 0, 0, 0.2496], ["Sn", "3a", 0, 0, 0.7431]], "relaxed_in": "r²SCAN", "starting_structure": "a calculated one from the Open Quantum Materials Database"}, "values": {"mean_charges_e": {"Mg": 1.6, "Rh": -1.23, "Sn": 0.25}, "charges_of_unlike_sites_e": {"Rh1": -1.46, "Rh2": -1.29, "Rh3": -0.95, "Sn1": 0.45, "Sn2": 0.06}, "mean_basin_volumes_Å3": {"Mg": 5.7, "Rh": 22.4, "Sn": 21.6}}, "ground_state": {"method": "r²SCAN", "program": "our DFT code", "energy_above_hull_meV_per_atom": 0, "magnetic_order": "none"}, "run_times": {"this_property": ["Our DFT code, r²SCAN single point with Bader charges (7 atoms, 864 k-points): 29 s on 4 vCPUs (AMD EPYC)."]}}